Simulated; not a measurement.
{"formula": "Ba2SrAs4", "space_group": "Fdd2", "property": "surface energy and band edges", "of": {"face": "(1 0 1)", "terminations": ["half a plane of As, with 2 Ba at 0.54 Å beneath it as cut", "Sr, with half a plane of As at 0.42 Å and As at 2.18 Å beneath it as cut"]}, "method": {"name": "r²SCAN+rVV10 on a slab", "program": "dft"}, "notes": ["The cut isn't flat, but goes round some atoms.", "The cut breaks 9.0 Ba–As (3.33 to 3.42 Å) and 6.4 Sr–As (3.31 to 3.53 Å) bonds per nm², for the two new faces together.", "The slab's two sides differ, so its energy and stress are their means, and any pair of numbers is in the order of the terminations.", "The slab is bare and stoichiometric. A learned potential (PET-OMat) chose its cut."], "caution": "Some of these results are doubtful; see the notes after them.", "values": {"mean_surface_energy_J_per_m2": null, "ionisation_energy_eV": null, "electron_affinity_eV": null}, "structure": {"cell": {"a": 15.409, "b": 18.753, "c": 6.078}, "sites": [["Ba", "16b", -0.0008, 0.168, 0], ["Sr", "8a", 0, 0, 0.5172], ["As", "16b", 0.0819, 0, 0.0145], ["As", "16b", 0.0943, 0.3287, 0.9967]], "relaxed_in": "r²SCAN+rVV10", "starting_structure": "a calculated one, made by putting other elements into a structure from the Materials Project or the Crystallography Open Database and relaxing it with the learned potential PET-OMat", "slab": {"atoms": 84, "thickness_A": 17.0, "surface_cell": {"a": 8.28, "b": 18.75, "gamma": 90.0}}}, "ground_state": {"method": "r²SCAN+rVV10", "program": "dft", "energy_above_hull_meV_per_atom": 7, "magnetic_order": "none"}, "notes_on_the_results": {"notes": ["As cut, the slab has an electric field inside, from a polar cut or from charge that passes between its sides, and it wasn't relaxed. Another termination of this face needn't have one. Such a field tilts a slab's levels, and makes its energy depend on its thickness. So its figures are unreliable, and none is given as a value.", "The remaining notes are on the crystal's structure and ground state.", "At its size, the gap in r²SCAN+rVV10 is typically 20 to 40% too narrow, by our tests, and can be under half the real one."], "on_the_method": {"known_error": "None applies, since it gives no value."}}, "run_times": {"this_property": ["The learned potential PET-OMat, first guess at the structure, which DFT may not use (14 atoms): 7 s on 4 vCPUs (Intel Xeon).", "The learned potential PET-OMat, screening and relaxations of candidate slabs, 3 runs (at most 128 atoms): from 38 s (1 face) to 4.8 min (15 faces) on 16 vCPUs (AMD EPYC), summing to 7.3 min.", "r²SCAN+rVV10 relaxation in a fixed cell, 2 runs (28 atoms, 12 k-points, cell with vacuum): 2.0 min (5 steps) and 2.9 min (6 steps) on 4 vCPUs (Intel Xeon).", "r²SCAN+rVV10 relaxation in a fixed cell, 5 runs (cell with vacuum): from 67 s (42 atoms, 12 k-points, 4 steps) to 5.6 min (84 atoms, 10 k-points, 6 steps) on 16 vCPUs (Intel Xeon), summing to 13 min.", "r²SCAN+rVV10 single point, 11 runs: from 15 s (28 atoms, 15 k-points, cell with vacuum) to 4.6 min (84 atoms, 21 k-points, cell with vacuum) on 16 vCPUs, summing to 24 min.", "r²SCAN+rVV10 single point, 5 runs: from 24 s (14 atoms, 75 k-points) to 78 s (28 atoms, 20 k-points, cell with vacuum) on 4 vCPUs, summing to 4.6 min.", "r²SCAN+rVV10 single point with band energies, 2 runs (42 atoms, cell with vacuum): 2.3 min (15 k-points, bands at 17 k-points) and 4.4 min (20 k-points, bands at 20 k-points) on 16 vCPUs (Intel Xeon).", "r²SCAN+rVV10 single point with band energies, 2 runs (14 atoms, bands at 1 k-point): 23 s (45 k-points) and 31 s (75 k-points) on 4 vCPUs (Intel Xeon).", "HSE06 single point with band energies (14 atoms, 45 k-points, bands at 2 k-points): 89 s on 16 vCPUs (Intel Xeon).", "HSE06 single point, 3 runs (6 k-points, cell with vacuum): from 96 s (28 atoms) to 13 min (56 atoms) on 16 vCPUs (Intel Xeon), summing to 17 min.", "Together these used 19 vCPU-hours.", "These runs were for 4 cuts of its faces together."]}}